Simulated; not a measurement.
{"formula": "Ga2O3", "space_group": "C2/m", "property": "point defect", "of": {"defect": "La on Ga's site", "site": ["Ga", "4i", 0.3413, 0, 0.1855]}, "method": {"name": "r²SCAN supercell at one k-point, searched from several starting structures in PBEsol, corrected for its size, and set against HSE06's band edges, with the energies of the states that are stable or nearly so from a larger supercell of 160 atoms", "program": "VASP 6.6.1, with our DFT code for the band edges and the permittivity, and pydefect 0.10.1 for the correction", "known_error": "This sort of defect wasn't checked systematically, but donors' levels deeper than 0.1 eV were 0.4 eV from measured ones on average, and anion vacancies' 0.6 eV; formation energies were 0.5 eV off for Schottky and Frenkel pairs, nearly all in halides, and a like calculation of neutral oxygen vacancies was 0.8 eV off; those tests had no larger supercell."}, "notes": ["Where La has a partly filled d or f shell, its levels are less sure, since r²SCAN misplaces such a shell.", "An electron that might trap itself beside it wasn't sought. Only the nearest neighbours are listed, so longer bonds may be left out. An element's sites are numbered in the order in which the structure lists them. HSE06 often makes so wide a gap too narrow, by a few tenths of an eV or, in the widest, by over 2 eV, so levels may lie further from one edge or both than is given, and one just inside the true gap may be missed. The edges' error also passes into the formation energies of charged states, and of those with a shallow or localised carrier.", "The remaining notes are on the crystal's structure and ground state.", "The gap in r²SCAN is typically 20 to 30% too narrow, by our tests."], "caution": "Some of these results are doubtful; see the notes after them.", "values": {"host_band_gap_eV": 4.18, "stable_charges": [0], "transition_levels": [], "formation_energy_with_fermi_level_at_valence_band_top_eV": {"0": 2.46}, "formation_energy_with_fermi_level_in_mid_gap_eV": 2.46, "growth_for_these_energies": {"favours_the_defect": "most", "chemical_potentials_from_elements_at_0_K_eV": {"La": -4.58, "Ga": -0.18}, "in_equilibrium_with": ["solid La₃Ga₅O₁₂ from the Materials Project"]}}, "structure": {"cell": {"a": 12.255, "b": 3.039, "c": 5.808, "beta": 103.81}, "sites": [["Ga", "4i", 0.0905, 0, 0.2948], ["Ga", "4i", 0.3413, 0, 0.1855], ["O", "4i", 0.1642, 0, 0.6092], ["O", "4i", 0.1733, 0, 0.0635], ["O", "4i", 0.4963, 0, 0.7562]], "relaxed_in": "r²SCAN", "starting_structure": "a measured one from the Crystallography Open Database"}, "ground_state": {"method": "r²SCAN", "program": "our DFT code", "energy_above_hull_meV_per_atom": 0, "magnetic_order": "none"}, "notes_on_the_results": {"notes": ["Charges from +2 to −2 were calculated, in a supercell of 80 atoms whose images lie 9.5 Å apart. There, at one mean-value k-point, away from Γ, VASP relaxed 76 defect structures with PBEsol, and then, with r²SCAN, the best at each charge that the defect held. A relaxation stops, often at its first step in the second functional, once it is predicted to gain under 4 meV more in the first or 8 meV in the second, and that gain is counted. One that runs out of steps may have up to 50 meV left. The size correction (after Kumagai and Oba) uses a static permittivity of 10.0 to 12.4 by axis. Each of two sites of Ga had its own search through the charges. The numbers here are for the site Ga2, on which the defect costs least in r²SCAN, to within 0.1 eV, in mid-gap.", "Aligned by the mean electrostatic potential, HSE06's valence-band top lies 0.85 eV below r²SCAN's, and its conduction-band bottom 0.33 eV above r²SCAN's, whose gap is 3.00 eV with the supercell's settings. Unless it is said below, a deep level stays put while those edges move, so its depth changes by that edge's shift.", "With r²SCAN, VASP also relaxed the states that are stable or nearly so in a larger supercell, of 160 atoms whose images lie 12.2 Å apart, and corrected them likewise. That changed their energies by +0.02 eV at +1 with the hole trapped and −0.05 eV at 0. The results include those changes, while the structures, the relaxation that follows a capture and any other state's energy are the first cell's. Counting from the valence-band top, the first cell alone gave (+1/0) at 0.88 eV. Not all of that is settled.", "At a charge of 0, it has 6 O at 2.24 to 2.46 Å, where Ga had 6 O at 1.94 to 2.08 Å, and lies 0.3 Å off the site. At a charge of +1 the defect has the localised hole. It is shared by two O, which close from 2.77 to 2.40 Å and hold 47% and 34% of its orbital.", "The following capture's numbers are only for information, and aren't settled, since the energy of one of its two charges isn't. At a charge of +1 the defect can capture an electron from the conduction-band bottom, which frees 3.36 eV. The atoms then move, by 2.6 amu^½ Å in mass-weighted distance, and give 1.12 eV to phonons, so the emission peaks at 2.24 eV. Of that relaxation, 0.35 eV is the correction for the cell's size, mostly for the ions' polarisation beyond it. The motion and its forces are only those within the cell. By the forces that set off that motion, the phonons' mean energy is 59 meV, and so the Huang–Rhys factor is 19. That makes the band 0.60 eV wide at half its height in the cold, and 0.67 eV at 300 K. The two states' parabolas cross 1.1 eV up, which is the classical barrier to capture without light. Any error in HSE06's gap passes into these energies.", "The levels on the other site are only for information, and are from r²SCAN's energies in the first supercell, counted from HSE06's valence-band top. On Ga1 it costs 0.34 eV more in mid-gap, and has (+3/+1) unsettled at 0.15 eV; (+1/0) at 0.99 eV.", "A hole traps itself beside it by 0.82 eV, and in the perfect crystal by 0.67 eV, so the defect hardly binds it, and the energy and levels at a charge of +1 aren't counted.", "These numbers aren't settled, and are only for information. With the Fermi level at the valence-band top, the formation energy came out at 2.75 eV at a charge of +2 and 1.65 eV at +1. A localised carrier's energy is from an orbital of the distorted cell without it, and moves with its band edge from r²SCAN to HSE06. Counted from the valence-band top, the runs put the level (+1/0) at 0.82 eV.", "O₂ is taken as no richer than at 1000 K and 1 bar, and all else is at 0 K. The supercell's shape and volume were held, and the strain around this La reaches its images, so the formation energies may be too high or too low.", "This defect has settled charges or levels only in r²SCAN, so no other functional confirms them.", "Across a series of dopants on Ga's site in this crystal, r²SCAN and HSE06 agree on the trend of the levels that both give as values. Among 8 dopants, 25 pairs of those levels have the same charges and lie at least 5% of the gap apart in some functional, and both put 25 of these pairs in the same order. That leaves out any level that one of them doesn't settle, on which they may agree less. On whether a dopant can turn positive, negative, both or neither anywhere in the gap, they agree for 9 of the 10 whose stable charges both give. DD-RSH-CAM has too few of those levels to be compared."]}, "run_times": {"this_property": ["Our DFT code, r²SCAN single point (10 atoms, 96 k-points): 14 s on 4 vCPUs (Intel Xeon).", "Our DFT code, HSE06 single point with band energies (10 atoms, 72 k-points, bands at 5 k-points): 32 s on 16 vCPUs (Intel Xeon).", "Our DFT code, r²SCAN single point with band energies (10 atoms, 200 k-points, bands at 4 k-points): 5 s on 4 vCPUs (Intel Xeon).", "Our DFT code, r²SCAN DFPT Γ-point phonons, permittivity and Born charges with their ground state (10 atoms, 96 k-points, further k-points of its own for the field's response): 20 s on 16 vCPUs (Intel Xeon).", "pydefect, finite-size charge corrections, 86 runs: 1 to 7 s each on 4 vCPUs (AMD EPYC), summing to 3.3 min.", "Its runs, timed or not, include those on the perfect crystal, and any on an element, but not those behind its hull of competing phases."]}}